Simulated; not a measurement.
{"formula": "Ti4Rh3", "space_group": "R-3", "property": "relaxed structure and formation energy", "method": {"name": "r²SCAN", "program": "dft", "known_error": "On alloys and other crystals with few anions or none in our tests, it missed measured formation enthalpies by 0.05 eV per atom and volumes by 1.5% on average. Its competing phases and elements may have used any of our builds. Put on one zero, their energies agreed within 0.13 meV per atom in nine of ten, but about one magnetic run in fifty ended in another state."}, "notes": ["A learned potential took the relaxation's first steps, and DFT finished it. No distortion of lower symmetry was looked for, except any that an order of spins or orbitals brings, so the crystal may be unstable against one.", "The hull is built from a list of measured and predicted phases of these elements, in the same method. Most of those were relaxed by a learned potential and then loosely by DFT, which in a few left the potential's cell as it was.", "In our tests the cohesive energies of 22 transition metals missed by 0.4 eV per atom on average, and a compound carries its elements' errors in proportion.", "The states at the Fermi level are averaged over about 0.1 eV.", "A label such as Ti1 counts that element's sites, in the structure's order.", "The formation energy is relative to ω-Ti (lower in r²SCAN than its usual form) and fcc Rh.", "Our list of phases has no other structure of this formula, so none was compared."], "structure": {"cell": {"a": 11.589, "c": 5.351}, "sites": [["Ti", "3a", 0, 0, 0], ["Ti", "3b", 0, 0, 0.5], ["Ti", "18f", 0.0481, 0.2384, 0.1645], ["Rh", "18f", 0.0474, 0.2382, 0.6663]], "relaxed_in": "r²SCAN", "before_relaxation": {"source": "a calculated one from the Alexandria database", "space_group": "R-3", "cell": {"a": 11.647, "c": 5.388}, "sites": [["Ti", "3a", 0, 0, 0], ["Ti", "3b", 0, 0, 0.5], ["Ti", "18f", 0.048, 0.2381, 0.1644], ["Rh", "18f", 0.0469, 0.2376, 0.667]]}}, "values": {"formation_energy_eV_per_atom": -0.714, "energy_above_hull_meV_per_atom": 37, "cohesive_energy_eV_per_atom": 5.72, "band_gap_eV": 0.0, "states_at_fermi_level_per_eV_per_atom": 0.9, "unenhanced_sommerfeld_coefficient_mJ_per_K2_per_mol_of_atoms": 2.11, "density_g_per_cm3": 8.01, "volume_Å3_per_atom": 14.82, "magnetic_order": "none", "dimensions_of_bonding": 3, "is_polar": false, "nearest_neighbours_Å": {"Ti–Rh": 2.67, "Ti–Ti": 2.68}, "neighbours": {"Ti1": "8 Ti at 2.68 Å and 6 Rh at 3.10 Å", "Ti2": "8 Ti (2 at 2.68 and 6 at 3.10 Å) and 6 Rh at 2.68 Å", "Ti3": "7 Rh (2 at 2.67, 4 at 2.68 and 1 at 2.69 Å) and 7 Ti (1 at 2.68, 2 at 3.08 and 4 at 3.10 Å)", "Rh": "9 Ti (8 at 2.67 to 2.69 and 1 at 3.10 Å) and 5 Rh (4 at 3.09 and 1 at 3.10 Å)"}, "lowest_mixture_of_other_formulas": [{"formula": "TiRh", "space_group": "Cmcm", "share_of_atoms": 0.571, "formation_energy_eV_per_atom": -0.814, "structure_is_by_analogy": true}, {"formula": "Ti2Rh", "space_group": "I4/mmm", "share_of_atoms": 0.429, "formation_energy_eV_per_atom": -0.667, "structure_is_from": "the Materials Project"}], "energy_above_that_mixture_meV_per_atom": 37}, "notes_on_the_results": {"notes": ["The relaxed crystal is itself among the listed phases, one from Alexandria.", "No lower state came from starting with parallel or opposed spins."]}, "run_times": {"relaxation_and_ground_state": ["The learned potential PET-MAD, first guess at the structure, which DFT may not use (14 atoms): 9 s on 4 vCPUs (Intel Xeon).", "r²SCAN single point, 8 runs: from 6 s (14 atoms, 54 k-points, spin-polarised) to 49 s (28 atoms, 128 k-points, spin-polarised, light settings) on 16 vCPUs, summing to 2.0 min.", "r²SCAN single point, 10 runs (light settings): from 8 s (14 atoms, 175 k-points) to 74 s (28 atoms, 100 k-points, spin-polarised) on 4 vCPUs, summing to 3.9 min.", "r²SCAN single point (28 atoms, 112 k-points, spin-polarised, light settings): 4 s on one H100 GPU.", "r²SCAN relaxation (14 atoms, 200 k-points, 5 steps): 16 s on 16 vCPUs (AMD EPYC).", "r²SCAN single point with band energies (14 atoms, 256 k-points, bands at 192 k-points): 20 s on 16 vCPUs (Intel Xeon).", "Together these used 58 vCPU-minutes and 4 s of an H100."]}}